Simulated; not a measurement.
{"formula": "Ba2Ag2Sn", "space_group": "C2/c", "property": "optical response and colour of a metal", "method": {"name": "r²SCAN", "program": "dft", "known_error": "In our tests on 21 metals, its reflectance near 633 nm missed the measured one by 4 percentage points in the median, but by 19 to 28 in copper, TiN and AuAl₂, and in an earlier test by 38 in VN."}, "notes": ["The spectrum is that of independent particles, without local fields or spin–orbit coupling. The free electrons' damping isn't calculated, but taken as 0.1 eV. The transitions between bands are smeared by 0.1 eV, and their lifetimes, which would smooth peaks and dips, are left out.", "A reflectance is a flat surface's at normal incidence, and the colour is that of its mirror reflection in daylight. They and ε are means over polarisations. The film is free-standing and has that mean ε, and the sunlight is AM1.5G. The sphere is far smaller than the wavelength, and a value for a range is a mean over photon energy.", "r²SCAN puts the filled d bands of Ag too high, so any transitions from them begin too low, in a true metal by some tenths of an eV."], "caution": "The crystal's structure or ground state is in some doubt; see the notes after the results.", "values": {"unscreened_plasma_energy_of_free_electrons_eV": null, "polarisation_of_plasmon_and_onset": "none, as they are those of the mean ε", "lowest_plasmon_eV": null, "interband_onset_eV": null, "reflectance_percent": {"450 nm": 44, "550 nm": 52, "633 nm": 55, "650 nm": 55}, "permittivity_at_633_nm": {"ε1": -1.9, "ε2": 16}, "interband_ε2": {"0.5 eV": 41, "0.75 eV": 37, "1 eV": 29, "1.25 eV": 27, "1.5 eV": 24, "2 eV": 16, "3 eV": 8.1, "5 eV": 4.6}, "plasmonic_quality_−ε1/ε2_at_633_nm": 0.12, "colour_CIELAB": {"L*": 77, "a*": 0, "b*": 7, "C*": 7}, "sunlight_absorbed_by_an_opaque_piece_percent": 47, "daylight_through_a_10_nm_film_percent": 32, "width_of_hyperbolic_range_eV": 0.0, "absorption_of_a_small_sphere_in_water_um2_per_um3": {"400 to 700 nm": 23, "700 to 1350 nm": 5.3}, "mean_interband_ε2_from_800_to_2500_nm": 32}, "structure": {"cell": {"a": 10.928, "b": 6.345, "c": 9.234, "beta": 104.91}, "sites": [["Ba", "8f", 0.1491, 0.147, 0.1503], ["Ag", "8f", 0.1369, 0.367, 0.4943], ["Sn", "4e", 0, 0.6594, 0.25]], "relaxed_in": "r²SCAN", "starting_structure": "a calculated one from the Alexandria database"}, "ground_state": {"method": "r²SCAN", "program": "dft", "energy_above_hull_meV_per_atom": 25, "magnetic_order": "none"}, "notes_on_the_results": {"notes": ["In this method it is a semimetal, whose few free carriers depend on how the Fermi level is smeared. Their plasma energy comes out about 1.0 eV (1.3 at 35° from c, 0.8 along b and 0.8 at 50° from a), which is too rough to count as a value, and the plasmon gets none either.", "Up to 8 eV, the mean ε₂ of the transitions between bands has a local peak of 45 at 0.6 eV. It is already over 1 at 0.3 eV, the lowest energy that is looked at, so no onset is given.", "At 633 nm, by axis, ε is −9.7 + 14i at 10° from c, 0.48 + 16i along b and 3.5 + 18i nearly perpendicular to the bc plane. Depending on the polarisation, the reflectance runs from 49 to 65%, a contrast of 16 points.", "The absorption of a small sphere of it in water has no strong, clear peak between 0.5 and 5 eV, but rises to 93 μm² per μm³ by 5 eV. The sphere's plasmon needs ε₁ near −3.5 and a small ε₂.", "From 0.70 eV to 2.23 eV, ε₁ is negative for one polarisation and positive for another, and that is the widest of several such stretches. But to count as hyperbolic it has to be larger in size than ε₂ in both, and no such range is 0.05 eV wide. Within that stretch it comes nearest at 1.80 eV, where ε is −12 + 20i at 6° from c and 4.5 + 16i nearly perpendicular to the bc plane.", "The remaining notes are on the crystal's structure and ground state.", "The ground state's bands, in r²SCAN, touch or overlap only slightly, and that functional can close a real gap."]}, "run_times": {"this_property": ["r²SCAN single point with independent-particle optics (10 atoms, 196 k-points, 177 bands, k·p interpolation between the k-points): 75 s on 16 vCPUs (AMD EPYC)."]}}